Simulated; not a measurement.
{"formula": "Ba3Zn2Ga3", "space_group": "Cmcm", "property": "relaxed structure and formation energy", "method": {"name": "r²SCAN", "program": "dft", "known_error": "On alloys and other crystals with few anions or none in our tests, it missed measured formation enthalpies by 0.05 eV per atom and volumes by 1.5% on average. Its competing phases and elements may have used any of our builds. Put on one zero, their energies agreed within 0.13 meV per atom in nine of ten, but about one magnetic run in fifty ended in another state."}, "notes": ["The hull is built from a list of measured and predicted phases of these elements, in the same method. Most of those were relaxed by a learned potential and then loosely by DFT, which in a few left the potential's cell as it was.", "The states at the Fermi level are averaged over about 0.1 eV.", "A label such as Ba1 counts that element's sites, in the structure's order.", "The formation energy is relative to bcc Ba, hcp Zn and α-Ga.", "Our list of phases has no other structure of this formula, so none was compared."], "values": {"formation_energy_eV_per_atom": -0.384, "energy_above_hull_meV_per_atom": 50, "cohesive_energy_eV_per_atom": 2.58, "band_gap_eV": 0.0, "states_at_fermi_level_per_eV_per_atom": 0.56, "unenhanced_sommerfeld_coefficient_mJ_per_K2_per_mol_of_atoms": 1.32, "density_g_per_cm3": 5.45, "volume_Å3_per_atom": 28.66, "magnetic_order": "none", "dimensions_of_bonding": 3, "is_polar": false, "nearest_neighbours_Å": {"Zn–Ga": 2.55, "Ba–Ga": 3.36, "Ba–Zn": 3.37}, "neighbours": {"Ba1": "5 Ga (2 at 3.36, 2 at 3.65 and 1 at 3.73 Å), 4 Zn at 3.42 Å and 6 Ba (4 at 4.15 and 2 at 4.34 Å)", "Ba2": "3 Zn (2 at 3.37 and 1 at 3.72 Å), 7 Ga at 3.49 to 3.79 Å and 3 Ba (1 at 3.66 and 2 at 4.15 Å)", "Zn": "4 Ga (1 at 2.55, 2 at 2.65 and 1 at 2.75 Å) and 5 Ba (2 at 3.37, 2 at 3.42 and 1 at 3.72 Å)", "Ga1": "2 Zn at 2.75 Å (119° apart) and 7 Ba (2 at 3.36, 4 at 3.49 and 1 at 3.73 Å)", "Ga2": "3 Zn (1 at 2.55 and 2 at 2.65 Å), 2 Ga at 2.98 Å and 6 Ba at 3.59 to 3.79 Å"}, "lowest_mixture_of_other_formulas": [{"formula": "Ba5Ga6", "space_group": "P6_3/mcm", "share_of_atoms": 0.614, "formation_energy_eV_per_atom": -0.515, "structure_is_from": "the Materials Project"}, {"formula": "BaZn5", "space_group": "Cmcm", "share_of_atoms": 0.3, "formation_energy_eV_per_atom": -0.26, "structure_is_from": "the Materials Project"}, {"formula": "Ba8Ga7", "space_group": "P2_13", "share_of_atoms": 0.086, "formation_energy_eV_per_atom": -0.468, "structure_is_from": "the Materials Project"}], "energy_above_that_mixture_meV_per_atom": 50}, "structure": {"cell": {"a": 4.336, "b": 12.592, "c": 16.796}, "sites": [["Ba", "4c", 0, 0.1555, 0.25], ["Ba", "8f", 0, 0.4539, 0.1032], ["Zn", "8f", 0, 0.2511, 0.609], ["Ga", "4c", 0, 0.8592, 0.25], ["Ga", "8f", 0, 0.182, 0.0334]], "relaxed_in": "r²SCAN", "before_relaxation": {"source": "a calculated one from the Alexandria database", "space_group": "Cmcm", "cell": {"a": 4.439, "b": 12.732, "c": 16.746}, "sites": [["Ba", "4c", 0, 0.1471, 0.25], ["Ba", "8f", 0, 0.4433, 0.1036], ["Zn", "8f", 0, 0.2627, 0.6064], ["Ga", "4c", 0, 0.8494, 0.25], ["Ga", "8f", 0, 0.1723, 0.0345]]}}, "notes_on_the_results": {"notes": ["DFT reaches this structure both by itself and after a learned potential has taken the relaxation's first steps. No distortion of lower symmetry was looked for, except any that an order of spins or orbitals brings, so the crystal may be unstable against one.", "No moments survive from a start with parallel spins."]}, "run_times": {"relaxation_and_ground_state": ["The learned potential PET-MAD, first guess at the structure, which DFT may not use (16 atoms): 21 s on 4 vCPUs (AMD EPYC).", "r²SCAN single point, 3 runs (16 atoms): from 22 s (96 k-points, light settings) to 40 s (24 k-points, spin-polarised) on 4 vCPUs, summing to 98 s.", "r²SCAN single point, 2 runs (16 atoms): 15 s (192 k-points) and 17 s (96 k-points, spin-polarised, light settings) on 16 vCPUs (AMD EPYC).", "r²SCAN relaxation, 3 runs (16 atoms): from 12 s (40 k-points, 4 steps) to 24 s (96 k-points, 8 steps) on 16 vCPUs (AMD EPYC), summing to 55 s.", "r²SCAN single point with band energies (16 atoms, 120 k-points, bands at 112 k-points): 16 s on 16 vCPUs (AMD EPYC).", "Together these used 35 vCPU-minutes."]}}